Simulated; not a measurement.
{"formula": "GaZrF5", "space_group": "P2_1/c", "property": "electronic permittivity and Born charges", "method": {"name": "HSE06 perturbation theory, with the ions held, on the structure from r²SCAN", "program": "dft", "known_error": "In our tests of HSE06 on 19 crystals without moments, the electronic permittivity was typically 2% from the measured one, and at worst 35% too low."}, "notes": ["The indices and the reflectance, at normal incidence, hold well below the gap and above the vibrations, and the polarisability is by Clausius and Mossotti's relation. A single permittivity is a mean over directions, and the single index and the reflectance follow from the mean electronic permittivity. The principal indices are listed lowest first, and the birefringence is their spread.", "Tensors have x along a and y in the plane of a and b, and a Born tensor is that of the atom at its site's listed position, with a row for each direction of the field. An element's sites are numbered in the structure's order.", "The structure's stability wasn't tested in HSE06.", "The remaining notes are on the crystal's structure and ground state.", "The gap of a halide in r²SCAN is typically 25 to 35% too narrow, by our tests."], "caution": "Some of these results are doubtful; see the notes after them.", "structure": {"cell": {"a": 6.698, "b": 8.001, "c": 7.87, "beta": 108.39}, "sites": [["Ga", "4e", 0.0295, 0.0984, 0.3353], ["Zr", "4e", 0.4911, 0.6607, 0.6622], ["F", "4e", 0.1843, 0.7084, 0.6405], ["F", "4e", 0.2017, 0.2236, 0.715], ["F", "4e", 0.3118, -0.002, 0.9516], ["F", "4e", 0.4816, 0.5632, 0.2054], ["F", "4e", 0.4983, 0.213, 0.5628]], "relaxed_in": "r²SCAN", "starting_structure": "a guess, made by putting other elements into another crystal's structure, and relaxing or resizing it with learned potentials"}, "values": {"electronic_permittivity": 2.93, "refractive_index": 1.71, "principal_refractive_indices": [1.677, 1.703, 1.753], "birefringence": 0.075, "reflectance_below_the_gap": 0.069, "electronic_polarisability_Å3_per_formula_unit": 9.35, "electronic_permittivity_tensor": [[2.94, 0, -0.13], [0, 2.9, 0], [-0.13, 0, 2.95]], "born_charges_e": [{"site": "Ga", "mean": 1.77, "tensor": [[2.01, 0.1, -0.17], [0.1, 2.05, -0.09], [-0.05, -0.18, 1.26]]}, {"site": "Zr", "mean": 5.17, "tensor": [[5.17, 0.11, -0.01], [-0.23, 5.23, 0.25], [-0.24, 0.08, 5.11]]}, {"site": "F1", "mean": -1.41, "tensor": [[-2.29, 0.77, 0.03], [0.88, -1.3, 0.02], [-0.09, 0.14, -0.62]]}, {"site": "F2", "mean": -1.53, "tensor": [[-2.08, 0.77, -0.23], [0.68, -1.43, -0.35], [0.09, -0.49, -1.07]]}, {"site": "F3", "mean": -1.29, "tensor": [[-1.05, -0.13, -0.13], [-0.21, -1.31, 0.6], [-0.28, 0.41, -1.51]]}, {"site": "F4", "mean": -1.37, "tensor": [[-0.83, -0.23, 0.05], [-0.14, -2.29, 0.58], [0.09, 0.66, -0.98]]}, {"site": "F5", "mean": -1.35, "tensor": [[-0.92, -0.24, 0.46], [-0.2, -0.95, 0.47], [0.48, 0.58, -2.18]]}]}, "ground_state": {"method": "r²SCAN", "program": "dft", "energy_above_hull_meV_per_atom": 90, "magnetic_order": "none"}, "notes_on_the_results": {"notes": ["Those differ slightly, which adds to the error of any difference between the runs, and can by itself fail a check.", "The field's k-mesh was a little too coarse. So HSE06's response is corrected by two thirds of the change that r²SCAN shows from that mesh to a converged one, since HSE06's electronic permittivity changed by about that share in our tests. Uncorrected, the mean electronic permittivity is 2.91.", "The remaining notes are on the crystal's structure and ground state.", "The crystal's relaxation moved far from the starting structure."]}, "run_times": {"this_property": ["HSE06 single point (28 atoms, 6 k-points): 21 s on 16 vCPUs (Intel Xeon).", "HSE06 DFPT permittivity and Born charges with their ground state (28 atoms, 6 k-points): 8.4 min on 16 vCPUs (Intel Xeon).", "r²SCAN DFPT permittivity and Born charges with their ground state (28 atoms, 6 k-points): 57 s on 16 vCPUs (Intel Xeon).", "r²SCAN DFPT permittivity and Born charges with their ground state (28 atoms, 24 k-points, further k-points of its own for the field's response): 16 s on 16 vCPUs (AMD EPYC).", "Together these used 2.7 vCPU-hours."]}}